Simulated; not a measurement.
{"formula": "AgCuRhO4", "space_group": "Imma", "property": "magnetic ordering temperature, exchange couplings and magnons", "method": {"name": "r²SCAN linear response, with a classical Monte Carlo", "program": "The DFT code and UppASD 6.0.2"}, "notes": ["These values belong to the calculated collinear order, which may well not be the real one, and another order would have others.", "The spins are turned slightly, with all the electrons free to relax, and the energy is mapped on E = −Σ J e·e over pairs of unit vectors, so a positive J favours parallel spins.", "The response leaves out the U with which the crystal was relaxed.", "The Curie–Weiss temperature is much rougher than an ordering temperature, and can have the wrong sign where couplings compete.", "A coupling's neighbours are the number of such pairs that an atom of its first site has, on average.", "An element's sites are numbered as they come in the structure.", "The remaining notes are on the crystal's structure and ground state.", "r²SCAN+U can choose the wrong magnetic order, or give one to a crystal that really has none."], "caution": "Some of these results are doubtful; see the notes after them.", "structure": {"cell": {"a": 5.657, "b": 6.086, "c": 9.74}, "sites": [["Ag", "4e", 0, 0.25, 0.6648], ["Cu", "4c", 0.25, 0.25, 0.25], ["Rh", "4a", 0, 0, 0], ["O", "8h", 0, 0.0444, 0.203], ["O", "8i", 0.2212, 0.25, 0.9904]], "relaxed_in": "r²SCAN+U (U = 3 eV on Cu)", "starting_structure": "a calculated one from the Alexandria database"}, "values": {"curie_temperature_K": 161, "mean_field_temperature_K": 290, "curie_weiss_temperature_K": 204, "model_keeps_the_order": true, "magnon_bandwidth_meV": 251, "spin_wave_stiffness_meV_Å2": 608, "exchange_stiffness_pJ_per_m": 2.8, "mean_spins_with_what_they_induce_μB": {"Cu": 0.31, "Rh": 1.28}, "chief_couplings": [{"pair": "Cu–Cu", "distance_Å": 2.83, "neighbours": 2, "spins": "parallel", "J_meV": 0.7}, {"pair": "Rh–Rh", "distance_Å": 3.04, "neighbours": 2, "spins": "parallel", "J_meV": 34.2}, {"pair": "Rh–Rh", "distance_Å": 5.63, "neighbours": 4, "spins": "parallel", "J_meV": -1.2}, {"pair": "Rh–Rh", "distance_Å": 6.09, "neighbours": 2, "spins": "parallel", "J_meV": -2.4}, {"pair": "Rh–Rh", "distance_Å": 6.4, "neighbours": 4, "spins": "parallel", "J_meV": -1.6}, {"pair": "Rh–Rh", "distance_Å": 6.4, "neighbours": 4, "spins": "parallel", "J_meV": 1.1}, {"pair": "Rh–Rh", "distance_Å": 9.13, "neighbours": 2, "spins": "parallel", "J_meV": -3.1}, {"pair": "Cu–Rh", "distance_Å": 3.2, "neighbours": 4, "spins": "opposed", "J_meV": -4.8}, {"pair": "Cu–Rh", "distance_Å": 5.12, "neighbours": 4, "spins": "opposed", "J_meV": -0.8}]}, "ground_state": {"method": "r²SCAN+U", "program": "dft", "energy_above_hull_meV_per_atom": 68, "magnetic_order": "ferrimagnetic"}, "notes_on_the_results": {"notes": ["An oxide or a halide without a gap is often a false metal, whose couplings can be far from the real crystal's.", "In this calculation it is a metal. The moments on Ag (0.15 μB) and O2 (0.24 μB) count as induced, and not as spins. Induced moments are by Hirshfeld's partitioning.", "All of one atom's couplings add up to: Cu +31.9, Rh +90.3 meV. In such a sum each counts as positive where it favours this order. The model fades them out between 12 and 24 Å, and each sum is of the faded ones, though the chief couplings are given whole. In the model, parallel spins lie 24 meV per spin above this order, with the structure held.", "In the model this order is stable against every small turn, so no spiral, canting or other order lies lower.", "Pairs with the small moments of Cu carry 40% of the couplings. Such moments change their size as they turn, which the model leaves out, so the temperatures are rough. In a ferrimagnet the Curie–Weiss temperature describes only the susceptibility far above the transition, and says little about the transition itself.", "The magnons are from linear spin-wave theory without anisotropy. Their stiffness is the geometric mean of three principal values that run from 400 to 830 meV Å². The higher magnons would be broadened by the electrons' spin flips.", "The response is on a k-mesh of 600 points, with a smearing of 0.1 eV.", "A metal's distant couplings converge slowly. In our test on 142 metals of up to 16 atoms, by the force theorem, a k-mesh 1.5 times as fine, with the couplings faded out by 36 Å, changed the mean-field temperature by a median 1%. It changed those stiffnesses and magnon speeds that we would give as values by a median 3%, and one in ten by over 14%, and it reversed the order's stability against small turns in 9 of the metals.", "The remaining notes are on the crystal's structure and ground state.", "The crystal comes out as a metal with its U, which suits insulators: a U favours moments, and an order of charges or orbitals that would open a gap can be missed.", "The ground state leaves out spin–orbit coupling, which is strong on Rh, and can change or remove the moments, and with them the order and any gap."]}, "run_times": {"this_property": ["r²SCAN single point (14 atoms, 5×5×5 k-mesh, spin-polarised, light settings): 27 s on 4 vCPUs (AMD EPYC).", "r²SCAN single point with exchange couplings (14 atoms, 600 k-points, spin-polarised): 7.3 min on 16 vCPUs (Intel Xeon).", "UppASD, classical Heisenberg Monte Carlo temperature scan with the model's ground state and spin waves (4 spins and 2,748 couplings per cell, supercells of some thousands of spins): 12 min on 2 vCPUs (AMD EPYC).", "Together these used 2.4 vCPU-hours."]}}